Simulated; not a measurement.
{"formula": "C24H34N2O2Si2", "space_group": "P-1", "property": "refractive index and optical absorption", "method": {"name": "r²SCAN+rVV10 by independent particles, moved to HSE06's gap, without excitons, local fields, phonons or spin–orbit coupling", "program": "dft", "known_error": "In our tests on three crystals of molecules or rare-gas atoms the refractive index was 6 to 9% too high, partly because their relaxed cells are denser than the measured ones."}, "notes": ["Local fields, which are strong in a molecule or a molecular ion, would lower the index most along its bonds, and can halve the birefringence, though they hardly changed a carbonate's.", "The onsets rest on HSE06's gap, which is too narrow in such crystals, and leave out excitons, which lower a real edge and so take back much of that error, or reverse it. In our two tests, that gap lay 0.3 and 0.4 eV above the measured edge of absorption.", "Coordinates of k are in the reciprocal axes of the conventional cell.", "The remaining notes are on the crystal's structure and ground state.", "In a crystal of molecules, the gap in r²SCAN+rVV10 was typically 35 to 45% narrower than by G₀W₀ in our tests."], "values": {"refractive_index_at_long_wavelengths": 1.67, "electronic_permittivity": 2.8, "refractive_index_at_589_nm": 1.7, "refractive_index_at_589_nm_by_polarisation": {"at 34° from a": 1.57, "at 5° from b": 1.75, "at 16° from c": 1.78}, "birefringence_at_long_wavelengths": 0.189, "birefringence_at_589_nm": 0.21, "abbe_number": 34, "onset_of_direct_absorption_at_1_per_μm_eV": 5.07, "onset_above_band_gap_eV": 0.0, "onset_of_direct_absorption_at_10_per_μm_eV": 5.36, "direct_absorption_at_589_nm_per_μm": 0, "efficiency_of_an_ideal_solar_cell_0.5_μm_thick_by_direct_absorption_percent": 0.0}, "structure": {"cell": {"a": 6.204, "b": 9.199, "c": 10.544, "alpha": 87.51, "beta": 73.05, "gamma": 82.98}, "sites": [["N", "2i", 0.1983, 0.1046, 0.1152], ["H", "2i", 0.0519, 0.8606, 0.0611], ["H", "2i", 0.024, 0.3784, 0.5541], ["H", "2i", 0.097, 0.2847, 0.8549], ["H", "2i", 0.1345, 0.9467, 0.3424], ["H", "2i", 0.1724, 0.6081, 0.2294], ["H", "2i", 0.1783, 0.4492, -0.0063], ["H", "2i", 0.1876, 0.2227, 0.5961], ["H", "2i", 0.1864, 0.7281, 0.7035], ["H", "2i", 0.2306, 0.0405, 0.7435], ["H", "2i", 0.246, 0.3992, 0.6251], ["H", "2i", 0.2602, 0.6736, 0.535], ["H", "2i", 0.3002, 0.9702, 0.8853], ["H", "2i", 0.3033, 0.8497, 0.5744], ["H", "2i", 0.3429, 0.025, 0.3915], ["H", "2i", 0.4216, 0.8466, 0.1414], ["H", "2i", 0.4547, 0.5715, 0.1299], ["H", "2i", 0.485, 0.7782, 0.2866], ["Si", "2i", 0.4, 0.3376, 0.3884], ["C", "2i", 0.1119, 0.1836, 0.9119], ["C", "2i", 0.1703, 0.2181, 0.0351], ["C", "2i", 0.1945, 0.3345, 0.5565], ["C", "2i", 0.2024, 0.36, 0.061], ["C", "2i", 0.2629, 0.1269, 0.2224], ["C", "2i", 0.272, 0.3825, 0.1716], ["C", "2i", 0.2899, 0.0701, 0.8261], ["C", "2i", 0.2961, 0.9932, 0.305], ["C", "2i", 0.3045, 0.2646, 0.2547], ["C", "2i", 0.3102, 0.7349, 0.6062], ["C", "2i", 0.3229, 0.5271, 0.2102], ["C", "2i", 0.4767, 0.8767, 0.2253], ["O", "2i", 0.3968, 0.5084, 0.3264]], "relaxed_in": "r²SCAN+rVV10", "starting_structure": "a measured one from the Crystallography Open Database"}, "ground_state": {"method": "r²SCAN+rVV10", "program": "dft", "energy_above_hull_meV_per_atom": 180, "magnetic_order": "none"}, "notes_on_the_results": {"notes": ["Every transition is moved up by 0.98 eV, which makes the least direct gap 5.07 eV, as in HSE06. That is also its band gap.", "The transition across r²SCAN+rVV10's least direct gap, at the zone-boundary point k = (0, 0, 0.5), is weak: its Kane energy 2|p|²/m is 0.35 eV, as a mean over polarisations. The first transition at that point whose mean Kane energy is 1 eV or more lies 0.81 eV higher.", "Some polarisation reaches 1 per μm at 5.07 eV, and at 5.35 eV all of them do, a spread of 0.27 eV. The first polarisation lies at 49° from b and the last at 52° from b, 60° apart.", "Up to 12 eV, the mean ε₂, smoothed by 0.1 eV, has peaks of 4.1 at 5.9 eV, 2.1 at 6.9 eV and 0.70 at 7.5 eV."]}, "run_times": {"this_property": ["HSE06 single point with band energies (64 atoms, 12 k-points, bands at 6 k-points): 24 s on 16 vCPUs (AMD EPYC).", "r²SCAN+rVV10 single point with independent-particle optics (64 atoms, 36 k-points, 225 bands, k·p interpolation between the k-points): 37 s on 16 vCPUs (AMD EPYC).", "r²SCAN+rVV10 single point with independent-particle optics (64 atoms, 36 k-points, 1 k-point for the optics, 94 empty bands): 34 s on 16 vCPUs (AMD EPYC).", "Together these used 25 vCPU-minutes."]}}